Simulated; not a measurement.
{"formula": "Cs3Nd2BiSe6", "space_group": "C2/m", "property": "effective masses", "method": {"name": "r²SCAN+rVV10 without spin–orbit coupling or phonons, as the bare bands' conductivity masses, averaged over each edge's carriers at 300 K", "program": "Our DFT code and BoltzTraP2 26.3.1", "known_error": "Without spin–orbit coupling, masses in compounds of Tl, Pb, Bi, Po or At can be far off, and in our tests on two lead chalcogenides were about four times the measured ones or more."}, "notes": ["A carrier's mass is the harmonic mean over directions.", "The distance to the next band is the least at one k-point, among the states within 0.1 eV of the edge.", "Spin–orbit coupling on its heavy atoms can change the masses markedly.", "Real 4f levels, which are left out, can lie within the gap, and then take the place of a band edge.", "Coordinates of k are in the reciprocal axes of the conventional cell.", "The remaining notes are on the crystal's structure and ground state.", "Nd is calculated as trivalent, with its 4f electrons held in the core, so their moment and levels are left out. Its PAW file is pslibrary's, regenerated with an added f projector that was set by agreement with VASP.", "Without spin–orbit coupling, the gap in r²SCAN+rVV10 of a compound of Pb, Bi or Po can be far wider than the real one, as it is in PbTe and Bi₂Te₃.", "With spin–orbit coupling a gap in r²SCAN+rVV10 is usually too narrow, so it needn't be nearer the real one than the gap without.", "The ground state's values with spin–orbit coupling are our DFT code's without it, plus the changes that VASP finds in r²SCAN, since our DFT code can't add it with our PAW files that hold 4f electrons in the core."], "caution": "The crystal's structure or ground state is in some doubt; see the notes after the results.", "values": {"electron_mass_mₑ": 0.62, "electron_masses_by_direction_mₑ": {"at 4° from the normal to the ab plane": 0.56, "along b": 0.64, "at 4° from a": 0.68}, "electron_density_of_states_mass_mₑ": 1.3, "effective_density_of_conduction_states_at_300_K_per_cm3": 3.8e+19, "conduction_bottom_at": "zone-boundary point k = (0, 1, 0)", "distance_to_the_next_conduction_band_eV": 0.33, "hole_mass_mₑ": 1.6, "hole_masses_by_direction_mₑ": {"along b": 1.1, "at 6° from a": 1.2, "at 6° from the normal to the ab plane": 7.2}, "hole_density_of_states_mass_mₑ": 5.2, "effective_density_of_valence_states_at_300_K_per_cm3": 3e+20, "valence_top_at": "near k = (0.17, 0.31, −0.28)", "distance_to_the_next_valence_band_eV": 0.05}, "structure": {"cell": {"a": 7.518, "b": 13.025, "c": 8.695, "beta": 106.76}, "sites": [["Cs", "2a", 0, 0, 0], ["Cs", "4g", 0, 0.3337, 0], ["Nd", "4h", 0, 0.1668, 0.5], ["Bi", "2d", 0, 0.5, 0.5], ["Se", "4i", 0.2313, 0, 0.6928], ["Se", "8j", 0.2306, 0.3337, 0.6928]], "relaxed_in": "r²SCAN+rVV10", "starting_structure": "a calculated one from the Alexandria database"}, "ground_state": {"method": "r²SCAN+rVV10", "program": "our DFT code", "energy_above_hull_meV_per_atom": 2, "magnetic_order_without_4f_moments": "none"}, "notes_on_the_results": {"notes": ["The remaining notes are on the crystal's structure and ground state.", "The ground state's band edges weren't searched for again with spin–orbit coupling, so its gap with that may be too wide."]}, "run_times": {"this_property": ["Our DFT code, r²SCAN+rVV10 single point with band energies, 6 runs (12 atoms, 3×3×3 k-mesh): from 12 s (bands at 55 k-points) to 47 s (bands at 320 k-points) on 16 vCPUs (Intel Xeon), summing to 2.8 min.", "Our DFT code, r²SCAN+rVV10 single point with band energies (12 atoms, 3×3×3 k-mesh, bands at 1 k-point): 10 s on 4 vCPUs (Intel Xeon).", "BoltzTraP2, band interpolation and Boltzmann transport (12 atoms, 7 bands, 598 irreducible k-points): 33 s on 4 vCPUs (Intel Xeon).", "Together these used 48 vCPU-minutes."]}}